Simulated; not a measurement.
{"formula": "Co2SeS3", "space_group": "P-3m1", "property": "relaxed structure and formation energy", "method": {"name": "r²SCAN+rVV10", "program": "dft", "known_error": "On layered crystals in our tests, it missed measured formation enthalpies by 0.08 eV per atom and volumes by 1.9% on average. Its competing phases and elements may have used any of our builds. Put on one zero, their energies agreed within 0.13 meV per atom in nine of ten, but about one magnetic run in fifty ended in another state."}, "notes": ["A learned potential took the relaxation's first steps, and DFT finished it. No distortion of lower symmetry was looked for, except any that an order of spins or orbitals brings, so the crystal may be unstable against one.", "The hull is built from a list of measured and predicted phases of these elements, in the same method. Most of those were relaxed by a learned potential and then loosely by DFT, which in a few left the potential's cell as it was.", "In our tests the cohesive energies of 22 transition metals missed by 0.4 eV per atom on average, and a compound carries its elements' errors in proportion.", "The states at the Fermi level are averaged over about 0.1 eV.", "A label such as Co1 counts that element's sites, in the structure's order.", "Our list of phases has no other structure of this formula, so none was compared."], "caution": "Some of these results are doubtful; see the notes after them.", "structure": {"cell": {"a": 6.645, "c": 4.902}, "sites": [["Co", "1a", 0, 0, 0], ["Co", "3e", 0.5, 0, 0], ["Se", "2d", "1/3", "2/3", 0.276], ["S", "6i", 0.1676, 0.8324, 0.7671]], "relaxed_in": "r²SCAN+rVV10", "before_relaxation": {"source": "a calculated one from the Alexandria database", "space_group": "C2/m", "cell": {"a": 11.992, "b": 6.928, "c": 5.37, "beta": 111.59}, "sites": [["Co", "2a", 0, 0, 0], ["Co", "2b", 0, 0.5, 0], ["Co", "4e", 0.25, 0.25, 0], ["Se", "4i", 0.2082, 0, 0.2546], ["S", "4i", 0.2986, 0, 0.7973], ["S", "8j", 0.0491, 0.2474, 0.79]]}}, "values": {"formation_energy_eV_per_atom": -0.353, "energy_above_hull_meV_per_atom": 116, "cohesive_energy_eV_per_atom": 4.01, "band_gap_eV": 0.0, "states_at_fermi_level_per_eV_per_atom": 0.72, "unenhanced_sommerfeld_coefficient_mJ_per_K2_per_mol_of_atoms": 1.69, "density_g_per_cm3": 5.19, "volume_Å3_per_atom": 15.62, "magnetic_order": "none", "dimensions_of_bonding": 2, "is_polar": false, "nearest_neighbours_Å": {"Co–S": 2.23, "Co–Se": 2.35}, "neighbours": {"Co1": "6 S at 2.24 Å [CoS₆ octahedron, angles 84 to 96°]", "Co2": "4 S at 2.23 Å and 2 Se at 2.35 Å [CoS₄Se₂ octahedron, angles 84 to 96°]", "Se": "3 Co at 2.35 Å", "S": "3 Co (2 at 2.23 and 1 at 2.24 Å)"}, "shortest_distances_of_other_pairs_Å": {"Co–Co": 3.32}, "lowest_mixture_of_other_formulas": [{"formula": "CoS2", "space_group": "Pa-3", "share_of_atoms": 0.75, "formation_energy_eV_per_atom": -0.504, "structure_is_from": "the Materials Project"}, {"formula": "CoSe2", "space_group": "Pnnm", "share_of_atoms": 0.25, "formation_energy_eV_per_atom": -0.363, "structure_is_from": "the Materials Project"}], "energy_above_that_mixture_meV_per_atom": 116}, "notes_on_the_results": {"notes": ["The crystal's relaxation moved far from the starting structure.", "The crystal's relaxation began in space group C2/m with 12 atoms in the primitive cell, and ended within 0.03 Å of the higher symmetry of space group P-3m1.", "Through its 6 S, Co1 shares edges with 6 Co. Through its 2 Se and 4 S, Co2 shares edges with 6 Co.", "The strongest bonds, judged by their lengths, form layers, and the shortest contact between those is Se–S at 3.07 Å.", "The formation energy is relative to ferromagnetic fcc Co (lower in r²SCAN+rVV10 than its usual form), trigonal Se and orthorhombic S₈.", "No lower state came from starting with parallel or opposed spins."]}, "run_times": {"relaxation_and_ground_state": ["The learned potential PET-OMat, first guess at the structure, which DFT may not use (12 atoms): 9 s on 4 vCPUs (AMD EPYC).", "r²SCAN+rVV10 single point (12 atoms, 50 k-points, spin-polarised): 27 s on 4 vCPUs (Intel Xeon).", "r²SCAN+rVV10 single point, 17 runs (light settings): from 6 s (12 atoms, 189 k-points) to 21 s (12 atoms, 150 k-points, spin-polarised) on 16 vCPUs, summing to 3.6 min.", "r²SCAN+rVV10 relaxation, 4 runs (12 atoms): from 18 s (192 k-points, 7 steps) to 42 s (189 k-points, spin-polarised, 15 steps) on 16 vCPUs (AMD EPYC), summing to 2.0 min.", "r²SCAN+rVV10 single point with band energies (12 atoms, 240 k-points, bands at 323 k-points): 19 s on 16 vCPUs (AMD EPYC).", "Together these used 97 vCPU-minutes."]}}